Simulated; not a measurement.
{"material": "amorphous Si₄₄B₃₅Al₂₁ oxide", "family": "silicate glasses and oxynitrides", "design": {"base": "Si", "second": "Al", "second_percent": 21, "third": "B", "third_percent": 35, "fourth": null, "fourth_percent": 0, "nitrogen": 0}, "nominal_atomic_percent": {"Al": 7.72, "B": 12.87, "O": 63.24, "Si": 16.18}, "method": "The learned potential PET-MAD-S 1.6 cooled 6 melts of about 99 atoms (starting temperature 4100 to 4500 K) at 110 to 120 K/ps, with its pressure corrected to DFT's, to 45% of their starting temperature, and then to 300 K in a few ps. r²SCAN+rVV10 then relaxed each glass's atoms and volume at 0 K. Springs kept the hot anions from pairing. So fast a quench leaves more disorder than a real glass has, and the composition may really crystallise or unmix. VASP then calculated the cells in r²SCAN+rVV10 at one k-point, without spin. A cell counts as relaxed if no force is over 0.15 eV/Å. A learned potential proposes how the ions follow a strain or a field, and directions in which it slides are pinned. That can leave one cell's modulus a fifth too high. The moduli are Voigt's averages, an upper bound. Neighbours are counted within 1.32 times the cation's usual distance to its three nearest anions, and their means are over the cations. The mean bond length averages each kind of bond's median. The formation energy is from the elements' crystals and molecules, whose runs had their own cutoff and k-meshes, with no correction. The electrons' responses are plain r²SCAN's. The spectrum is of independent electrons on a finer mesh, with the empty bands raised by HSE06's shift. Tauc's line is fitted where α is 30,000 to 200,000 per cm, and no gap is given where it ends well below the cells' lowest transitions. The index is at 633 nm, from ε∞ in a finite field, with that spectrum's dispersion.", "check_against_measurements": {"summary": "Against measurements on dense films and bulk glasses of oxides and oxynitrides, this method's mean error, and its root-mean-square error in a change, were: density 1% low and 5% (45 cases); Young's modulus 18% low and 21% (29 cases); index 1% high and 3% (34 cases); dielectric constant κ 3% low and 37% (76 cases); Tauc gap 13% low and 23% (31 cases, and 1 with no value). Over amorphous materials of all sorts, they were 1% high and 2% for 50 bond lengths, and 1% high and 13% for 53 coordination numbers. No formation energy or thermal conductivity was compared.", "properties": {"density": {"bar": "met", "least_change_taken_as_resolved": "12%"}, "Young's modulus": {"bar": "missed, with an error in a change of 21% (23% among films), against a bar of 11% and 64% for predicting no change", "least_change_taken_as_resolved": "26%"}, "refractive index": {"bar": "missed, with an error in a change of 4.1% among films, against a bar of 3.5% and 19% for predicting no change", "least_change_taken_as_resolved": "7%"}, "dielectric constant κ": {"bar": "missed, with an error in a change of 37% (45% among films), against a bar of 15% and 90% for predicting no change", "least_change_taken_as_resolved": "57%"}, "Tauc gap": {"bar": "missed, with an error in a change of 23%, against a bar of 9% and 39% for predicting no change", "least_change_taken_as_resolved": "26%"}, "mean bond length": {"bar": "missed, with an error in a change of 2.7% among films, against a bar of 2% and 22% for predicting no change", "least_change_taken_as_resolved": "4%"}, "mean coordination number": {"bar": "missed, with an error in a change of 13% (15% among films), against a bar of 10% and 69% for predicting no change", "least_change_taken_as_resolved": "17%"}}}, "density_g_per_cm3": {"mean": 2.098, "standard_error": 0.042, "cells": 6}, "youngs_modulus_gpa": {"mean": 54.372, "standard_error": 1.824, "cells": 6}, "refractive_index": {"mean": 1.479, "standard_error": 0.01, "cells": 4}, "static_dielectric_constant": {"mean": 4.09, "standard_error": 0.064, "cells": 4}, "tauc_gap_ev": {"mean": 7.239, "standard_error": 0.057, "cells": 4}, "mean_coordination": {"mean": 3.711, "standard_error": 0.01, "cells": 6}, "mean_bond_length_angstrom": {"mean": 1.581, "standard_error": 0.003, "cells": 6}, "formation_energy_ev_per_atom": {"mean": -2.836, "standard_error": 0.005, "cells": 6}, "reuss_lower_bound_on_youngs_modulus_gpa": 46.607, "neighbours": {"Al": {"O": {"number": 4.261, "median_distance_angstrom": 1.752}}, "B": {"O": {"number": 3.013, "median_distance_angstrom": 1.368}}, "O": {"Al": {"number": 0.523, "median_distance_angstrom": 1.752}, "B": {"number": 0.611, "median_distance_angstrom": 1.368}, "Si": {"number": 1.024, "median_distance_angstrom": 1.62}}, "Si": {"O": {"number": 4.0, "median_distance_angstrom": 1.62}}}, "spectrum": {"note": "Near and below the gap it includes the defect states that so fast a quench leaves.", "photon_energy_ev": [6.2, 6.7, 7.2, 7.7, 8.2, 8.7, 9.2, 9.7, 10.2], "epsilon_2": [0.002, 0.009, 0.029, 0.085, 0.171, 0.35, 0.605, 0.977, 1.546]}, "notes_on_the_results": {"remarks": ["HSE06's highest filled and lowest empty levels at Γ, which may be a defect's, lie 6.11, 5.78, 6.25, 5.32 eV apart in the cells. It puts the six levels on each side of the gap 1.12 eV further apart, on average, than r²SCAN does.", "Tauc's line is fitted to the cells' mean r²SCAN spectrum of independent electrons, raised by that much, where α is 30,000 to 200,000 cm⁻¹. α first reaches 10,000 cm⁻¹ at 7.40 eV and 100,000 cm⁻¹ at 8.85 eV.", "The cells' own indices are 1.494, 1.485, 1.485, 1.450, and those cells' mean density is 2.144 g/cm³."]}, "run_times": ["melt and quench on the learned potential PET-MAD-S 1.6 (with VASP's single points, to correct its pressure), 6 runs (98 to 103 atoms): 4,295 to 6,177 s each on 4 vCPUs (AMD EPYC, Intel Xeon).", "r²SCAN+rVV10 relaxation in VASP, 6 runs (98 to 103 atoms): 375 to 843 s each on 16 vCPUs (AMD EPYC, Intel Xeon).", "r²SCAN response to a field in VASP, 4 runs (98 atoms): 517 to 1,448 s each on 16 vCPUs (AMD EPYC, Intel Xeon).", "r²SCAN response to a field in VASP (again, by damped steps, as the Born charges had missed their sum rule), 3 runs (98 atoms): 1,721 to 3,617 s each on 16 vCPUs (AMD EPYC).", "r²SCAN+rVV10 force constants in VASP, 4 runs (98 atoms): 549 to 908 s each on 16 vCPUs (AMD EPYC).", "r²SCAN+rVV10 elastic constants in VASP, 6 runs (98 to 103 atoms): 648 to 1,411 s each on 16 vCPUs (AMD EPYC, Intel Xeon).", "HSE06 levels in VASP, 4 runs (98 atoms): 121 to 149 s each on 16 vCPUs (AMD EPYC, Intel Xeon).", "r²SCAN optical spectrum in VASP, 4 runs (98 atoms): 313 to 621 s each on 16 vCPUs (AMD EPYC, Intel Xeon)."]}